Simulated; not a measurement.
{"formula": "Ni4Cu2Zn", "space_group": "C2/m", "property": "magnetocrystalline anisotropy and orbital moments", "method": {"name": "r²SCAN with spin–orbit coupling, in the projected form, by second variation, summed by tetrahedra, without the spins' canting", "program": "dft", "known_error": "On 20 ferromagnetic metals in our tests, given their measured structures and orders, it had the measured easy direction for 16 and the anisotropy constant within a factor of two for 10, but another order can reverse its sign. r²SCAN has no unique form for spins that can tilt. On 60 random magnets with small cells, in the DFT code but with smearing, older PAW data and coarser k-meshes, the spin–orbit part in its multicollinear form, which we trust less, differed from the projected form's by a median of 21%, and had the other sign for 6."}, "notes": ["The anisotropy field is 2K/M, the magnetic hardness is √(K/μ₀M²), and the bound on the energy product is for a coercivity as large as that field.", "The anisotropy is for 0 K, and includes the dipolar energy. We haven't tested the orbital moments against measurements.", "An element's sites are numbered as they come in the structure."], "caution": "The crystal's structure or ground state is in some doubt; see the notes after the results.", "values": {"anisotropy_constant_MJ_per_m3": 0.19, "anisotropy_energy_meV_per_magnetic_atom": 0.023, "easy_axis": "[0.37 0 1]", "hard_axis": "[1 0 −0.58]", "direction_is_clear_of_the_k_point_error": true, "anisotropy_field_T": 2.2, "magnetic_hardness_parameter": 2.21, "bound_on_the_energy_product_kJ_per_m3": 10, "spin_magnetisation_T": 0.22, "orbital_moments_μB": {"spins along [0.37 0 1]": {"Ni1": 0.039, "Ni2": 0.033}, "spins along b": {"Ni1": 0.033, "Ni2": 0.038}}}, "structure": {"cell": {"a": 7.874, "b": 3.537, "c": 5.599, "beta": 98.27}, "sites": [["Ni", "4i", 0.2843, 0, 0.8597], ["Ni", "4i", 0.4293, 0, 0.286], ["Cu", "4i", 0.1437, 0, 0.4308], ["Zn", "2a", 0, 0, 0]], "relaxed_in": "r²SCAN", "starting_structure": "a calculated one from the Alexandria database"}, "ground_state": {"method": "r²SCAN", "program": "dft", "energy_above_hull_meV_per_atom": 48, "magnetic_order": "ferromagnetic", "kind_of_order_is_decided_in_this_method": false}, "notes_on_the_results": {"notes": ["Spin–orbit coupling is added to the collinear state by second variation. In r²SCAN the spin moments within atomic spheres are Ni1 0.45, Ni2 0.36 μB.", "The easiest direction is [0.37 0 1]. Spins along b cost 0.0230 meV per magnetic atom more, and along [1 0 −0.58], the hardest, 0.0685. The barrier between the first two is K = 0.191 MJ/m³, to within about 0.025 from the k-points and how they are summed.", "In meV per magnetic atom, the energy along b less that along [0.37 0 1] is made of +0.0246 from spin–orbit coupling in second variation with smearing, −0.0018 from removing the smearing and +0.0002 from the dipolar fields between the atoms (without a sample's shape). Half the change in each element's spin–orbit energy is Ni +0.0287, Cu −0.0057, Zn +0.0002. That splits what two elements cause together equally between them, and would add up to the first part if second order were exact.", "Orbital moments are means over a site's atoms, projected on orthogonalised (Löwdin) atomic orbitals, in second variation, and positive where parallel to the atom's spin.", "The dipolar part is summed over the spin density of the run without spin–orbit coupling. It leaves out each atom's field on itself, taking an atom to be all the points that lie nearest to it.", "In its projected form, r²SCAN sees the spin density only along the direction that is being tested, so a tilt of the spins away from that direction has no exchange field. Symmetry lets the spins cant when they lie along some of these directions. The projected form leaves out the energy of that canting, which can exceed the whole anisotropy, and reverse its sign.", "The finest k-mesh has 4,608 points. The directions' energies are summed on it by tetrahedra, which have no smearing but converge more slowly with the k-mesh. The density, the spin and orbital moments and the elements' shares have a Gaussian smearing of 0.1 eV. The PAW data and the cutoff, of 528 eV, are the defaults of the DFT code.", "The remaining notes are on the crystal's structure and ground state.", "The magnetic order is undecided, since the lowest states are too close to rank with confidence. DFT often gives a metal weak moments that the real one lacks, so this one's may not be real."]}, "run_times": {"this_property": ["r²SCAN single point (7 atoms, 576 k-points, spin-polarised): 65 s on 4 vCPUs (Intel Xeon).", "NumPy and SciPy, dipolar sum over the spin density: 4 s on 4 vCPUs (Intel Xeon).", "r²SCAN single point with force-theorem magnetic anisotropy, continued from the converged state (7 atoms, 576 k-points, 4,608-point k-mesh for the non-self-consistent bands, spin-polarised): 10 min on 4 vCPUs (Intel Xeon).", "Together these used 46 vCPU-minutes."]}}